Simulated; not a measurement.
{"series": "Core levels after adsorption of the compounds MF3 on Ru(0001), with a quarter layer of O in hcp hollows (2×2)", "what_changes": "the central atom M", "about": "These values are gathered from the members' own records, and the series may have further members that aren't given here. A pair of members is compared in the methods that have both. The methods disagree on it if two put it in opposite orders, each by more than any stated margin, and it's otherwise too close to tell if one is within that margin. Signs are counted likewise. A percentage is null where the mean size is within the margin. Agreement between methods doesn't show that they're right.", "quantities": [{"quantity": "shift of the named atom's line from the free molecule's, in eV", "methods_and_checks": ["Plane-wave PAW DFT in VASP 6.6.1, as the difference of total energies with and without a core hole, corrected on a surface for the hole's periodic images. Each functional takes the same structure, which r²SCAN+rVV10 in our DFT code relaxed, mostly from a learned potential's proposal. Each element's binding energies are tied to one measured line, so the functionals' agreement on their size shows little, and it's their changes between members that test them. The runs have a frozen core, and on our test molecules r²SCAN's 2p shifts of Al, Si, P and S were on average 6 to 7% larger than all-electron PySCF's, by up to 0.6 eV, and some metals' were off by as large a share or more. A small shift whose initial- and final-state parts nearly cancel can be off by a larger one. A member with unlike atoms of an element gives the sort that its note names. Unless the quantity names an element, that atom can be of another element from one member to the next, as the one that binds comes first. Outside metals each face has its own zero, its vacuum level, so a change of binding energy between faces includes that of their potentials, and spectra wouldn't show it as it stands. Members can differ in their site and coverage, and their own records have the known errors."], "members": [{"member": "BF3", "note": "1s of B in BF3, bonded to 3 F, and to O of the surface; counted from free BF3's B bonded to 3 F; its sort is unchecked against measurements", "r²SCAN": -4.48, "RPBE": -4.41, "PBEsol": -4.31}, {"member": "NF3", "note": "1s of N in NF3, bonded to 3 F, and to Ru of the surface; counted from free NF3's N bonded to 3 F; its sort is unchecked against measurements", "r²SCAN": -3.8, "RPBE": -4.01, "PBEsol": -3.82}, {"member": "ClF3", "note": "1s of F in ClF3, bonded to Ru of the surface; counted from free ClF3's F bonded to Cl (the one at 692.35 eV in r²SCAN, 1.71 Å from its heavy neighbour); its own record has a doubt; its sort is unchecked against measurements", "r²SCAN": -4.53, "RPBE": -4.59, "PBEsol": -4.36}], "agreement": {"margin": 0.1, "all methods": {"on_each_member's_sign": {"agree": 3, "disagree": 0}, "on_each_pair's_order": {"agree": 2, "disagree": 0, "too_close_to_tell": 1}}, "RPBE against r²SCAN": {"on_each_member's_sign": {"agree": 3, "disagree": 0}, "on_each_pair's_order": {"agree": 2, "disagree": 0, "too_close_to_tell": 1}, "mean_difference": -0.0667, "mean_absolute_difference_as_percent_of_the_mean_size": 2.7, "mean_absolute_difference_in_changes_between_members_as_percent_of_their_mean_size": 38.4}, "PBEsol against r²SCAN": {"on_each_member's_sign": {"agree": 3, "disagree": 0}, "on_each_pair's_order": {"agree": 2, "disagree": 0, "too_close_to_tell": 1}, "mean_difference": 0.107, "mean_absolute_difference_as_percent_of_the_mean_size": 2.8, "mean_absolute_difference_in_changes_between_members_as_percent_of_their_mean_size": 26.0}}}, {"quantity": "F 1s binding energy from the Fermi level, in eV", "methods_and_checks": ["Plane-wave PAW DFT in VASP 6.6.1, as the difference of total energies with and without a core hole, corrected on a surface for the hole's periodic images. Each functional takes the same structure, which r²SCAN+rVV10 in our DFT code relaxed, mostly from a learned potential's proposal. Each element's binding energies are tied to one measured line, so the functionals' agreement on their size shows little, and it's their changes between members that test them. The runs have a frozen core, and on our test molecules r²SCAN's 2p shifts of Al, Si, P and S were on average 6 to 7% larger than all-electron PySCF's, by up to 0.6 eV, and some metals' were off by as large a share or more. A small shift whose initial- and final-state parts nearly cancel can be off by a larger one. A member with unlike atoms of an element gives the sort that its note names. Unless the quantity names an element, that atom can be of another element from one member to the next, as the one that binds comes first. Outside metals each face has its own zero, its vacuum level, so a change of binding energy between faces includes that of their potentials, and spectra wouldn't show it as it stands. Members can differ in their site and coverage, and their own records have the known errors."], "members": [{"member": "BF3", "note": "1s of F in BF3, bonded to B, and to Ru of the surface; its sort is unchecked against measurements", "r²SCAN": 684.9, "RPBE": 684.83, "PBEsol": 684.88}, {"member": "NF3", "note": "1s of F in NF3, bonded to N; its sort is unchecked against measurements", "r²SCAN": 686.21, "RPBE": 686.08, "PBEsol": 686.14}, {"member": "ClF3", "note": "1s of F in ClF3, bonded to Ru of the surface; its own record has a doubt; its sort is unchecked against measurements", "r²SCAN": 682.61, "RPBE": 682.64, "PBEsol": 682.78}], "agreement": {"margin": 0.1, "all methods": {"on_each_member's_sign": {"agree": 3, "disagree": 0}, "on_each_pair's_order": {"agree": 3, "disagree": 0}}, "RPBE against r²SCAN": {"on_each_member's_sign": {"agree": 3, "disagree": 0}, "on_each_pair's_order": {"agree": 3, "disagree": 0}, "mean_difference": -0.0567, "mean_absolute_difference_as_percent_of_the_mean_size": 0.0, "mean_absolute_difference_in_changes_between_members_as_percent_of_their_mean_size": 4.4}, "PBEsol against r²SCAN": {"on_each_member's_sign": {"agree": 3, "disagree": 0}, "on_each_pair's_order": {"agree": 3, "disagree": 0}, "mean_difference": 0.0267, "mean_absolute_difference_as_percent_of_the_mean_size": 0.0, "mean_absolute_difference_in_changes_between_members_as_percent_of_their_mean_size": 6.7}}}, {"quantity": "shift from the substrate's own line, of a surface atom that the species has changed, in eV", "methods_and_checks": ["Plane-wave PAW DFT in VASP 6.6.1, as the difference of total energies with and without a core hole, corrected on a surface for the hole's periodic images. Each functional takes the same structure, which r²SCAN+rVV10 in our DFT code relaxed, mostly from a learned potential's proposal. Each element's binding energies are tied to one measured line, so the functionals' agreement on their size shows little, and it's their changes between members that test them. The runs have a frozen core, and on our test molecules r²SCAN's 2p shifts of Al, Si, P and S were on average 6 to 7% larger than all-electron PySCF's, by up to 0.6 eV, and some metals' were off by as large a share or more. A small shift whose initial- and final-state parts nearly cancel can be off by a larger one. A member with unlike atoms of an element gives the sort that its note names. Unless the quantity names an element, that atom can be of another element from one member to the next, as the one that binds comes first. Outside metals each face has its own zero, its vacuum level, so a change of binding energy between faces includes that of their potentials, and spectra wouldn't show it as it stands. Members can differ in their site and coverage, and their own records have the known errors."], "members": [{"member": "BF3", "note": "3d5/2 of surface Ru bonded to 9 Ru, and to F of the species; its sort is unchecked against measurements", "r²SCAN": -0.33, "RPBE": -0.32, "PBEsol": -0.28}, {"member": "NF3", "note": "3d5/2 of surface Ru bonded to 9 Ru, and to N of the species; its sort is unchecked against measurements", "r²SCAN": -0.37, "RPBE": -0.35, "PBEsol": -0.31}, {"member": "ClF3", "note": "3d5/2 of surface Ru bonded to 9 Ru, and to F of the species; its own record has a doubt; its sort is unchecked against measurements", "r²SCAN": -0.17, "RPBE": -0.15, "PBEsol": -0.12}], "agreement": {"margin": 0.1, "all methods": {"on_each_member's_sign": {"agree": 3, "disagree": 0}, "on_each_pair's_order": {"agree": 2, "disagree": 0, "too_close_to_tell": 1}}, "RPBE against r²SCAN": {"on_each_member's_sign": {"agree": 3, "disagree": 0}, "on_each_pair's_order": {"agree": 2, "disagree": 0, "too_close_to_tell": 1}, "mean_difference": 0.0167, "mean_absolute_difference_as_percent_of_the_mean_size": 5.7, "mean_absolute_difference_in_changes_between_members_as_percent_of_their_mean_size": 5.0}, "PBEsol against r²SCAN": {"on_each_member's_sign": {"agree": 3, "disagree": 0}, "on_each_pair's_order": {"agree": 2, "disagree": 0, "too_close_to_tell": 1}, "mean_difference": 0.0533, "mean_absolute_difference_as_percent_of_the_mean_size": 18.4, "mean_absolute_difference_in_changes_between_members_as_percent_of_their_mean_size": 5.0}}}]}